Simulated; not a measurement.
{"formula": "CoNiSi4", "space_group": "P4/mmm", "property": "surface energy and work function", "of": {"face": "(0 0 1)", "terminations": ["2 Si, with Co at 1.31 Å beneath it as cut", "Ni, with 2 Si at 1.35 Å beneath it as cut"]}, "method": {"name": "r²SCAN on a slab", "program": "dft", "known_error": "In our r²SCAN tests, work functions were 0.2 eV too low on average and up to 0.7 (37 faces of 16 crystals), and five elements' mean surface energies within 21% of measurement; compounds' are untested."}, "notes": ["The slab has no spin, so any moment that Ni would take up at the face is left out.", "The surface stress is rough: in our test on one face of a metal, it went from 0.8 to 1.9 N/m with the mesh and the thickness.", "The cut breaks 28.1 Ni–Si (2.32 Å) bonds per nm², for the two new faces together.", "The slab's two sides differ, so its energy and stress are their means, and any pair of numbers is in the order of the terminations.", "The slab is bare and stoichiometric. A learned potential (PET-OMat) chose its cut and starting positions, from which r²SCAN relaxed it, with its middle held. A reconstruction may have been missed, and no other thickness was tried."], "values": {"mean_surface_energy_J_per_m2": 2.23, "work_function_eV": [4.82, 4.19], "mean_tensile_surface_stress_averaged_over_directions_N_per_m": 0.8, "outer_atoms_move_out_from_slab_middle_A": [{"Si": 0.01}, {"Ni": -0.1}]}, "structure": {"cell": {"a": 3.773, "c": 5.33}, "sites": [["Co", "1a", 0, 0, 0], ["Ni", "1d", 0.5, 0.5, 0.5], ["Si", "4i", 0, 0.5, 0.2458]], "relaxed_in": "r²SCAN", "starting_structure": "an ordered model of a disordered alloy, made by putting other elements into a structure from the Materials Project or the Crystallography Open Database and relaxing it with the learned potential PET-OMat", "slab": {"atoms": 36, "thickness_A": 16.0, "surface_cell": {"a": 5.34, "b": 5.34, "gamma": 90.0}}}, "ground_state": {"method": "r²SCAN", "program": "dft", "energy_above_hull_meV_per_atom": 0, "magnetic_order": "none"}, "notes_on_the_results": {"notes": ["Relaxing doubles the face's cell.", "Another cut of this face gives 2.21 J/m²."]}, "run_times": {"this_property": ["The learned potential PET-OMat, first guess at the structure, which DFT may not use (6 atoms): 8 s on 4 vCPUs (Intel Xeon).", "The learned potential PET-OMat, screening and relaxations of candidate slabs, 3 runs (at most 112 atoms): from 47 s (1 face) to 2.1 min (13 faces) on 16 vCPUs, summing to 4.0 min.", "r²SCAN relaxation in a fixed cell, 5 runs (cell with vacuum): from 22 s (36 atoms, 49 k-points, 5 steps) to 35 s (48 atoms, 40 k-points, 5 steps) on 16 vCPUs (AMD EPYC), summing to 2.2 min.", "r²SCAN single point, 7 runs: from 8 s (12 atoms, 1,573 k-points) to 69 s (48 atoms, 90 k-points, cell with vacuum) on 16 vCPUs (AMD EPYC), summing to 3.3 min.", "r²SCAN single point, 2 runs (6 atoms, 2,970 k-points): 30 to 53 s each on 4 vCPUs.", "Together these used 2.6 vCPU-hours.", "These runs were for 5 cuts of its faces together."]}}